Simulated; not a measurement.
{"material": "amorphous Al₀.₉Y₀.₁O₀.₉₁N₀.₃₉ on GaN", "family": "amorphous insulators on GaN and silicon carbide", "design": {"channel": "GaN", "host": "Al", "guest": "Y", "share": 0.1, "nitrogen": 0.3}, "what": "one periodic stack of amorphous Al₀.₉Y₀.₁O₀.₉₁N₀.₃₉ and GaN(0001), with two interfaces", "formula": "Al54Ga120Y6H18N146O60", "method": "Quenched from the melt with the learned potential PET-MAD, and partly relaxed in r²SCAN with the channel's inner planes held. The barriers use this stack's line-up, HSE06 edges for the channel, and dielectric-dependent PBE0 edges for the vibrating glass. The channel is two mirrored halves, whose backs are capped with hydrogen and face each other across a gap.", "check_against_measurements": {"summary": "Barriers for holes were compared with 18 photoemission values from three groups, mostly of simple oxides on GaN. A change of insulator within one group's values was 0.63 eV off, against 1.03 eV for predicting no change, but among the metal oxides alone it was hardly better than predicting no change. Barriers for electrons failed the same check (1.6 eV off, no better than no change), and oxynitrides, the interface's own dipole and the other properties are unchecked.", "properties": {"barrier for holes": {"bar": "missed, with an error in a change of 0.63 eV, where 0.5 was allowed and predicting no change gives 1.03", "least_change_taken_as_resolved": "0.65 eV"}}, "failed": {"barrier for electrons": "an error in a change of 1.63 eV, against a bar of 0.50 and 1.60 for predicting no change"}}, "known_limit": "Against 12 measured cases on GaN and SiC, ten of this method's conduction edges were within about 0.8 eV, as often high as low. MgO's was about 3 eV too low, and that of an oxide of Al and Ti 1.5 eV too high. So a change in the barrier for electrons between insulators was no better than predicting none.", "caveats": ["By our own rule, a cell is partly crystallised if its cations' strongest Bragg peak is over half a perfect crystal's. Glassy ones have 0.15 to 0.4 of it, and some lie between.", "The hybrid's gaps of these glasses can miss those of real films by about 2 eV either way. Silica's is 9.9 eV against a measured 8.9 (Afanas'ev and Stesmans, 2000), and MgO's barriers on GaN are 2.3 eV for holes and 0.1 for electrons, against a measured 1.2 and 2.8 (Supardan and colleagues, 2019)."], "against_photoemission": "This very pair wasn't compared. In the check's Al₂O₃ on GaN, the insulator's conduction edge over the channel's valence edge is 0.13 eV above the median of 3 series of measurements (whose values span 0.8 eV), and the barrier for holes is within 0.1 eV of the median of 2 series of measurements (whose values span 0.8 eV). Nitrogen moves the valence edge, and this design may miss by another amount.", "quench_ps": 13.8, "partly_crystallised": false, "strongest_bragg_peak_of_the_cations": 0.226, "barriers_ev": {"electrons": 1.985, "holes": 0.107}, "r2scan_gap_at_one_k_point_ev": 0.854, "largest_force_left_ev_angstrom": 0.048, "structure_from_learned_potential": {"lattice_angstrom": [[9.567, 5.524, 0.0], [-9.567, 5.524, 0.0], [0.0, 0.0, 47.232]], "sites_fractional": [["Ga", 0.0054, 0.506, 0.5925], ["Ga", 0.1592, 0.8339, 0.5939], ["Ga", 0.0024, 0.0063, 0.5896], ["Ga", 0.1669, 0.3366, 0.5924], ["Ga", 0.3315, 0.672, 0.5932], ["Ga", 0.3323, 0.1717, 0.5964], ["Ga", 0.4945, 0.4957, 0.5976], ["Ga", 0.6619, 0.8321, 0.5943], ["Ga", 0.4996, 0.0007, 0.5967], ["Ga", 0.665, 0.3344, 0.5916], ["Ga", 0.825, 0.6669, 0.5941], ["Ga", 0.8328, 0.1722, 0.5936], ["N", 0.1653, 0.6722, 0.5793], ["N", 0.3317, 0.0014, 0.5825], ["N", 0.1697, 0.1731, 0.5791], ["N", 0.335, 0.5045, 0.581], ["N", 0.4991, 0.8363, 0.5806], ["N", 0.4994, 0.3358, 0.5803], ["N", 0.6589, 0.664, 0.5812], ["N", 0.829, 0.002, 0.5812], ["N", 0.6637, 0.1658, 0.5806], ["N", 0.835, 0.5045, 0.5812], ["N", 0.9926, 0.8319, 0.5796], ["N", 0.9997, 0.3359, 0.5795], ["Ga", 0.1669, 0.6677, 0.5384], ["Ga", 0.3338, 0.0007, 0.5403], ["Ga", 0.1687, 0.1683, 0.5383], ["Ga", 0.3348, 0.5009, 0.5395], ["Ga", 0.4999, 0.8342, 0.5393], ["Ga", 0.499, 0.3338, 0.5393], ["Ga", 0.6648, 0.6656, 0.5396], ["Ga", 0.8319, 0.0, 0.539], ["Ga", 0.6656, 0.1655, 0.5391], ["Ga", 0.8339, 0.5011, 0.539], ["Ga", 0.9992, 0.8322, 0.5385], ["Ga", 0.0001, 0.3334, 0.5385], ["N", 0.0, 0.5, 0.5255], ["N", 0.1667, 0.8333, 0.5255], ["N", 0.0, 0.0, 0.5255], ["N", 0.1667, 0.3333, 0.5255], ["N", 0.3333, 0.6667, 0.5255], ["N", 0.3333, 0.1667, 0.5255], ["N", 0.5, 0.5, 0.5255], ["N", 0.6667, 0.8333, 0.5255], ["N", 0.5, 0.0, 0.5255], ["N", 0.6667, 0.3333, 0.5255], ["N", 0.8333, 0.6667, 0.5255], ["N", 0.8333, 0.1667, 0.5255], ["Ga", 0.0, 0.5, 0.4841], ["Ga", 0.1667, 0.8333, 0.4841], ["Ga", 0.0, 0.0, 0.4841], ["Ga", 0.1667, 0.3333, 0.4841], ["Ga", 0.3333, 0.6667, 0.4841], ["Ga", 0.3333, 0.1667, 0.4841], ["Ga", 0.5, 0.5, 0.4841], ["Ga", 0.6667, 0.8333, 0.4841], ["Ga", 0.5, 0.0, 0.4841], ["Ga", 0.6667, 0.3333, 0.4841], ["Ga", 0.8333, 0.6667, 0.4841], ["Ga", 0.8333, 0.1667, 0.4841], ["N", 0.1667, 0.6667, 0.4705], ["N", 0.3333, 1.0, 0.4705], ["N", 0.1667, 0.1667, 0.4705], ["N", 0.3333, 0.5, 0.4705], ["N", 0.5, 0.8333, 0.4705], ["N", 0.5, 0.3333, 0.4705], ["N", 0.6667, 0.6667, 0.4705], ["N", 0.8333, 1.0, 0.4705], ["N", 0.6667, 0.1667, 0.4705], ["N", 0.8333, 0.5, 0.4705], ["N", 0.0, 0.8333, 0.4705], ["N", 1.0, 0.3333, 0.4705], ["Ga", 0.1667, 0.6667, 0.4291], ["Ga", 0.3333, 1.0, 0.4291], ["Ga", 0.1667, 0.1667, 0.4291], ["Ga", 0.3333, 0.5, 0.4291], ["Ga", 0.5, 0.8333, 0.4291], ["Ga", 0.5, 0.3333, 0.4291], ["Ga", 0.6667, 0.6667, 0.4291], ["Ga", 0.8333, 1.0, 0.4291], ["Ga", 0.6667, 0.1667, 0.4291], ["Ga", 0.8333, 0.5, 0.4291], ["Ga", 0.0, 0.8333, 0.4291], ["Ga", 1.0, 0.3333, 0.4291], ["N", 0.0, 0.5, 0.4155], ["N", 0.1667, 0.8333, 0.4155], ["N", 0.0, 0.0, 0.4155], ["N", 0.1667, 0.3333, 0.4155], ["N", 0.3333, 0.6667, 0.4155], ["N", 0.3333, 0.1667, 0.4155], ["N", 0.5, 0.5, 0.4155], ["N", 0.6667, 0.8333, 0.4155], ["N", 0.5, 0.0, 0.4155], ["N", 0.6667, 0.3333, 0.4155], ["N", 0.8333, 0.6667, 0.4155], ["N", 0.8333, 0.1667, 0.4155], ["Ga", 0.0, 0.5, 0.3741], ["Ga", 0.1667, 0.8333, 0.3741], ["Ga", 0.0, 0.0, 0.3741], ["Ga", 0.1667, 0.3333, 0.3741], ["Ga", 0.3333, 0.6667, 0.3741], ["Ga", 0.3333, 0.1667, 0.3741], ["Ga", 0.5, 0.5, 0.3741], ["Ga", 0.6667, 0.8333, 0.3741], ["Ga", 0.5, 0.0, 0.3741], ["Ga", 0.6667, 0.3333, 0.3741], ["Ga", 0.8333, 0.6667, 0.3741], ["Ga", 0.8333, 0.1667, 0.3741], ["N", 0.1667, 0.6667, 0.3605], ["N", 0.3333, 1.0, 0.3605], ["N", 0.1667, 0.1667, 0.3605], ["N", 0.3333, 0.5, 0.3605], ["N", 0.5, 0.8333, 0.3605], ["N", 0.5, 0.3333, 0.3605], ["N", 0.6667, 0.6667, 0.3605], ["N", 0.8333, 1.0, 0.3605], ["N", 0.6667, 0.1667, 0.3605], ["N", 0.8333, 0.5, 0.3605], ["N", 0.0, 0.8333, 0.3605], ["N", 1.0, 0.3333, 0.3605], ["H", 0.3333, 1.0, 0.3389], ["H", 0.1667, 0.1667, 0.3389], ["H", 0.3333, 0.5, 0.3389], ["H", 0.5, 0.8333, 0.3389], ["H", 0.6667, 0.6667, 0.3389], ["H", 0.6667, 0.1667, 0.3389], ["H", 0.8333, 0.5, 0.3389], ["H", 0.0, 0.8333, 0.3389], ["H", 1.0, 0.3333, 0.3389], ["Ga", 0.0095, 0.5036, 0.0011], ["Ga", 0.1742, 0.8353, 0.0066], ["Ga", 0.0007, 0.0021, 0.0048], ["Ga", 0.1729, 0.3343, 0.9953], ["Ga", 0.3417, 0.6701, 0.999], ["Ga", 0.3522, 0.1723, 0.9969], ["Ga", 0.5097, 0.5072, 0.9984], ["Ga", 0.6774, 0.8355, 0.0009], ["Ga", 0.5197, 0.0027, 0.0003], ["Ga", 0.6782, 0.3425, 0.9997], ["Ga", 0.8351, 0.6632, 0.9996], ["Ga", 0.8468, 0.1759, 0.0024], ["N", 0.1784, 0.6727, 0.0145], ["N", 0.3453, 0.003, 0.0113], ["N", 0.1774, 0.1664, 0.0099], ["N", 0.3374, 0.5003, 0.012], ["N", 0.5073, 0.8337, 0.0139], ["N", 0.5069, 0.3377, 0.013], ["N", 0.6734, 0.6678, 0.0147], ["N", 0.8407, 0.0064, 0.0162], ["N", 0.6762, 0.1744, 0.0137], ["N", 0.8417, 0.5046, 0.015], ["N", 0.005, 0.8352, 0.0125], ["N", 0.0149, 0.3374, 0.0147], ["Ga", 0.168, 0.6651, 0.056], ["Ga", 0.337, 0.0029, 0.0551], ["Ga", 0.1697, 0.1694, 0.0542], ["Ga", 0.3337, 0.4996, 0.0537], ["Ga", 0.5005, 0.8326, 0.055], ["Ga", 0.5017, 0.3352, 0.0543], ["Ga", 0.6666, 0.666, 0.0551], ["Ga", 0.8327, 0.0004, 0.0566], ["Ga", 0.6684, 0.1688, 0.0551], ["Ga", 0.8338, 0.5001, 0.0553], ["Ga", 0.9982, 0.8319, 0.056], ["Ga", 0.0027, 0.334, 0.0551], ["N", 0.0, 0.5, 0.0685], ["N", 0.1667, 0.8333, 0.0685], ["N", 0.0, 0.0, 0.0685], ["N", 0.1667, 0.3333, 0.0685], ["N", 0.3333, 0.6667, 0.0685], ["N", 0.3333, 0.1667, 0.0685], ["N", 0.5, 0.5, 0.0685], ["N", 0.6667, 0.8333, 0.0685], ["N", 0.5, 0.0, 0.0685], ["N", 0.6667, 0.3333, 0.0685], ["N", 0.8333, 0.6667, 0.0685], ["N", 0.8333, 0.1667, 0.0685], ["Ga", 0.0, 0.5, 0.11], ["Ga", 0.1667, 0.8333, 0.11], ["Ga", 0.0, 0.0, 0.11], ["Ga", 0.1667, 0.3333, 0.11], ["Ga", 0.3333, 0.6667, 0.11], ["Ga", 0.3333, 0.1667, 0.11], ["Ga", 0.5, 0.5, 0.11], ["Ga", 0.6667, 0.8333, 0.11], ["Ga", 0.5, 0.0, 0.11], ["Ga", 0.6667, 0.3333, 0.11], ["Ga", 0.8333, 0.6667, 0.11], ["Ga", 0.8333, 0.1667, 0.11], ["N", 0.1667, 0.6667, 0.1235], ["N", 0.3333, 1.0, 0.1235], ["N", 0.1667, 0.1667, 0.1235], ["N", 0.3333, 0.5, 0.1235], ["N", 0.5, 0.8333, 0.1235], ["N", 0.5, 0.3333, 0.1235], ["N", 0.6667, 0.6667, 0.1235], ["N", 0.8333, 1.0, 0.1235], ["N", 0.6667, 0.1667, 0.1235], ["N", 0.8333, 0.5, 0.1235], ["N", 0.0, 0.8333, 0.1235], ["N", 1.0, 0.3333, 0.1235], ["Ga", 0.1667, 0.6667, 0.165], ["Ga", 0.3333, 1.0, 0.165], ["Ga", 0.1667, 0.1667, 0.165], ["Ga", 0.3333, 0.5, 0.165], ["Ga", 0.5, 0.8333, 0.165], ["Ga", 0.5, 0.3333, 0.165], ["Ga", 0.6667, 0.6667, 0.165], ["Ga", 0.8333, 1.0, 0.165], ["Ga", 0.6667, 0.1667, 0.165], ["Ga", 0.8333, 0.5, 0.165], ["Ga", 0.0, 0.8333, 0.165], ["Ga", 1.0, 0.3333, 0.165], ["N", 0.0, 0.5, 0.1785], ["N", 0.1667, 0.8333, 0.1785], ["N", 0.0, 0.0, 0.1785], ["N", 0.1667, 0.3333, 0.1785], ["N", 0.3333, 0.6667, 0.1785], ["N", 0.3333, 0.1667, 0.1785], ["N", 0.5, 0.5, 0.1785], ["N", 0.6667, 0.8333, 0.1785], ["N", 0.5, 0.0, 0.1785], ["N", 0.6667, 0.3333, 0.1785], ["N", 0.8333, 0.6667, 0.1785], ["N", 0.8333, 0.1667, 0.1785], ["Ga", 0.0, 0.5, 0.22], ["Ga", 0.1667, 0.8333, 0.22], ["Ga", 0.0, 0.0, 0.22], ["Ga", 0.1667, 0.3333, 0.22], ["Ga", 0.3333, 0.6667, 0.22], ["Ga", 0.3333, 0.1667, 0.22], ["Ga", 0.5, 0.5, 0.22], ["Ga", 0.6667, 0.8333, 0.22], ["Ga", 0.5, 0.0, 0.22], ["Ga", 0.6667, 0.3333, 0.22], ["Ga", 0.8333, 0.6667, 0.22], ["Ga", 0.8333, 0.1667, 0.22], ["N", 0.1667, 0.6667, 0.2335], ["N", 0.3333, 1.0, 0.2335], ["N", 0.1667, 0.1667, 0.2335], ["N", 0.3333, 0.5, 0.2335], ["N", 0.5, 0.8333, 0.2335], ["N", 0.5, 0.3333, 0.2335], ["N", 0.6667, 0.6667, 0.2335], ["N", 0.8333, 1.0, 0.2335], ["N", 0.6667, 0.1667, 0.2335], ["N", 0.8333, 0.5, 0.2335], ["N", 0.0, 0.8333, 0.2335], ["N", 1.0, 0.3333, 0.2335], ["H", 0.3333, 1.0, 0.2551], ["H", 0.1667, 0.1667, 0.2551], ["H", 0.3333, 0.5, 0.2551], ["H", 0.5, 0.8333, 0.2551], ["H", 0.6667, 0.6667, 0.2551], ["H", 0.6667, 0.1667, 0.2551], ["H", 0.8333, 0.5, 0.2551], ["H", 0.0, 0.8333, 0.2551], ["H", 1.0, 0.3333, 0.2551], ["O", 0.7948, 0.5126, 0.7192], ["O", 0.8654, 0.3433, 0.924], ["N", 0.3396, 0.2028, 0.6353], ["Al", 0.7571, 0.9605, 0.8346], ["Al", 0.7795, 0.0191, 0.7156], ["O", 0.4833, 0.0901, 0.8427], ["Al", 0.172, 0.5357, 0.8286], ["N", 0.2701, 0.511, 0.6801], ["O", 0.8563, 0.4085, 0.6787], ["Al", 0.0701, 0.6952, 0.7912], ["O", 0.9852, 0.7495, 0.7297], ["O", 0.2924, 0.6702, 0.6311], ["O", 0.0295, 0.3424, 0.8316], ["N", 0.746, 0.3717, 0.8255], ["O", 0.8239, 0.5979, 0.8612], ["O", 0.5472, 0.3035, 0.6848], ["O", 0.0961, 0.7917, 0.8768], ["Al", 0.5988, 0.9164, 0.6568], ["Al", 0.6683, 0.4803, 0.8401], ["Al", 0.6028, 0.7557, 0.8893], ["Al", 0.4715, 0.2262, 0.7787], ["Al", 0.2, 0.4949, 0.718], ["O", 0.5215, 0.1005, 0.7757], ["O", 0.2288, 0.0872, 0.8556], ["O", 0.2066, 0.3504, 0.7357], ["O", 0.9048, 0.5672, 0.7746], ["Al", 0.7518, 0.8591, 0.7591], ["O", 0.3556, 0.4992, 0.9085], ["Al", 0.7818, 0.6214, 0.8968], ["Al", 0.6704, 0.1835, 0.8391], ["Al", 0.2133, 0.4991, 0.8871], ["Al", 0.1752, 0.2462, 0.9181], ["O", 0.3571, 0.196, 0.8067], ["Al", 0.6382, 0.6607, 0.6517], ["N", 0.73, 0.6872, 0.7658], ["Al", 0.9694, 0.2243, 0.8647], ["Al", 0.81, 0.7575, 0.8027], ["Y", 0.2218, 0.0063, 0.897], ["Y", 0.365, 0.1367, 0.7121], ["Al", 0.1935, 0.0754, 0.6589], ["Al", 0.462, 0.4266, 0.8899], ["O", 0.6227, 0.4694, 0.9102], ["Y", 0.0773, 0.0459, 0.8196], ["Al", 0.5846, 0.5345, 0.7828], ["Al", 0.791, 0.3925, 0.7873], ["Al", 0.9968, 0.9011, 0.7141], ["O", 0.8467, 0.9076, 0.7271], ["Al", 0.9715, 0.8385, 0.6445], ["O", 0.5083, 0.9784, 0.6355], ["O", 0.5177, 0.8086, 0.9124], ["O", 0.7888, 0.0572, 0.9124], ["O", 0.3287, 0.919, 0.929], ["Al", 0.5384, 0.3683, 0.9426], ["O", 0.869, 0.1698, 0.9638], ["O", 0.5818, 0.1622, 0.9116], ["Al", 0.8317, 0.6265, 0.7472], ["Al", 0.7519, 0.2034, 0.9028], ["O", 0.0101, 0.4887, 0.6325], ["O", 0.1356, 0.0575, 0.7289], ["O", 0.8227, 0.6495, 0.9608], ["Al", 0.521, 0.3234, 0.648], ["Al", 0.9927, 0.593, 0.7115], ["O", 0.9462, 0.1786, 0.7158], ["O", 0.5412, 0.591, 0.8717], ["O", 0.678, 0.3395, 0.6316], ["O", 0.7454, 0.0092, 0.6792], ["N", 0.7041, 0.2135, 0.7239], ["O", 0.0473, 0.5071, 0.8735], ["N", 0.1746, 0.3435, 0.9539], ["Al", 0.7683, 0.0773, 0.7845], ["Al", 0.3441, 0.6304, 0.7743], ["O", 0.8082, 0.6936, 0.6347], ["O", 0.0639, 0.0517, 0.9143], ["O", 0.4118, 0.4918, 0.7763], ["O", 0.0223, 0.0123, 0.6283], ["O", 0.5698, 0.0147, 0.9615], ["Al", 0.7105, 0.3504, 0.7011], ["O", 0.3081, 0.5665, 0.852], ["O", 0.188, 0.4985, 0.7922], ["O", 0.3521, 0.6681, 0.9592], ["Al", 0.0002, 0.7162, 0.8445], ["N", 0.0971, 0.3088, 0.8927], ["O", 0.467, 0.8238, 0.6817], ["N", 0.7673, 0.777, 0.9068], ["N", 0.6393, 0.6058, 0.8191], ["O", 0.3468, 0.2614, 0.9101], ["Y", 0.2918, 0.8328, 0.6622], ["O", 0.6457, 0.8142, 0.6343], ["Al", 0.5734, 0.0598, 0.7423], ["N", 0.8084, 0.2431, 0.8664], ["O", 0.5943, 0.6684, 0.6867], ["Al", 0.5042, 0.6524, 0.8371], ["Al", 0.4794, 0.0765, 0.94], ["Al", 0.7273, 0.008, 0.948], ["Al", 0.3508, 0.5113, 0.9458], ["Al", 0.1191, 0.1971, 0.7155], ["N", 0.009, 0.4996, 0.9632], ["O", 0.6267, 0.3938, 0.7775], ["N", 0.0312, 0.4693, 0.7277], ["N", 0.875, 0.2723, 0.7762], ["O", 0.1287, 0.2264, 0.7887], ["N", 0.6763, 0.0509, 0.8174], ["N", 0.8274, 0.938, 0.7972], ["O", 0.2205, 0.6458, 0.9089], ["Al", 0.8925, 0.2966, 0.735], ["Al", 0.1749, 0.5119, 0.6471], ["O", 0.8442, 0.2023, 0.633], ["N", 0.5004, 0.4845, 0.6391], ["N", 0.2485, 0.7718, 0.7748], ["Y", 0.958, 0.1198, 0.6602], ["N", 0.9169, 0.0358, 0.858], ["Al", 0.9951, 0.3417, 0.9467], ["Al", 0.0455, 0.3267, 0.7928], ["Y", 0.4398, 0.9226, 0.807], ["N", 0.9939, 0.8091, 0.8127], ["N", 0.7246, 0.858, 0.9634], ["O", 0.1722, 0.724, 0.7021], ["N", 0.5165, 0.5179, 0.9579], ["O", 0.9155, 0.6048, 0.9144], ["Al", 0.3636, 0.7744, 0.9282], ["Al", 0.8399, 0.3553, 0.6444], ["Al", 0.3058, 0.3735, 0.6569], ["O", 0.405, 0.9672, 0.7272], ["O", 0.1684, 0.3574, 0.6323], ["Al", 0.0685, 0.6402, 0.8963], ["O", 0.3775, 0.2484, 0.752], ["O", 0.4478, 0.7209, 0.806], ["O", 0.1154, 0.82, 0.6326], ["N", 0.1928, 0.2196, 0.68], ["Al", 0.3977, 0.1876, 0.8419], ["O", 0.5052, 0.3539, 0.8577], ["Al", 0.8602, 0.4893, 0.9448], ["Al", 0.4406, 0.6661, 0.6965], ["Al", 0.8911, 0.9774, 0.8977], ["O", 0.6873, 0.3743, 0.9605], ["Al", 0.2808, 0.3215, 0.7663], ["N", 0.6778, 0.9748, 0.7511], ["Al", 0.7061, 0.7045, 0.9463], ["Al", 0.2852, 0.7845, 0.7348], ["N", 0.0002, 0.9307, 0.6768], ["N", 0.3566, 0.6572, 0.7339], ["Al", 0.9122, 0.4218, 0.847], ["N", 0.0524, 0.6032, 0.8257], ["O", 0.6172, 0.8242, 0.8538], ["O", 0.2865, 0.0092, 0.6767], ["O", 0.4231, 0.1856, 0.9589]]}, "structure_after_r2scan": {"lattice_angstrom": [[9.567, 5.524, 0.0], [-9.567, 5.524, 0.0], [0.0, 0.0, 47.232]], "sites_fractional": [["Ga", 0.9989, 0.5014, 0.5933], ["Ga", 0.1551, 0.831, 0.5943], ["Ga", 0.9943, 0.0015, 0.59], ["Ga", 0.1622, 0.3334, 0.5929], ["Ga", 0.3254, 0.6683, 0.5938], ["Ga", 0.3263, 0.1665, 0.5972], ["Ga", 0.4893, 0.4916, 0.5977], ["Ga", 0.6568, 0.828, 0.5943], ["Ga", 0.4959, 0.9972, 0.5968], ["Ga", 0.6591, 0.3308, 0.5917], ["Ga", 0.8213, 0.6642, 0.5947], ["Ga", 0.8281, 0.1663, 0.5924], ["N", 0.1591, 0.6679, 0.5796], ["N", 0.3279, 0.9978, 0.5825], ["N", 0.1634, 0.1685, 0.5797], ["N", 0.3302, 0.5015, 0.5812], ["N", 0.4939, 0.832, 0.5807], ["N", 0.4933, 0.3316, 0.5804], ["N", 0.6552, 0.6605, 0.5813], ["N", 0.8223, 0.9966, 0.5801], ["N", 0.6592, 0.1631, 0.5803], ["N", 0.83, 0.5014, 0.5813], ["N", 0.9887, 0.8291, 0.5797], ["N", 0.996, 0.3335, 0.5795], ["Ga", 0.1659, 0.6672, 0.5388], ["Ga", 0.3333, 0.0003, 0.5405], ["Ga", 0.168, 0.1679, 0.5388], ["Ga", 0.3342, 0.5007, 0.5397], ["Ga", 0.4992, 0.8337, 0.5395], ["Ga", 0.4981, 0.3334, 0.5395], ["Ga", 0.6645, 0.6652, 0.5398], ["Ga", 0.831, 0.9992, 0.5388], ["Ga", 0.6648, 0.1652, 0.5391], ["Ga", 0.8335, 0.5009, 0.5393], ["Ga", 0.9987, 0.8318, 0.5388], ["Ga", 0.0001, 0.3336, 0.5386], ["N", 0.0, 0.5, 0.5255], ["N", 0.1667, 0.8333, 0.5255], ["N", 0.0, 0.0, 0.5255], ["N", 0.1667, 0.3333, 0.5255], ["N", 0.3333, 0.6667, 0.5255], ["N", 0.3333, 0.1667, 0.5255], ["N", 0.5, 0.5, 0.5255], ["N", 0.6667, 0.8333, 0.5255], ["N", 0.5, 0.0, 0.5255], ["N", 0.6667, 0.3333, 0.5255], ["N", 0.8333, 0.6667, 0.5255], ["N", 0.8333, 0.1667, 0.5255], ["Ga", 0.0, 0.5, 0.4841], ["Ga", 0.1667, 0.8333, 0.4841], ["Ga", 0.0, 0.0, 0.4841], ["Ga", 0.1667, 0.3333, 0.4841], ["Ga", 0.3333, 0.6667, 0.4841], ["Ga", 0.3333, 0.1667, 0.4841], ["Ga", 0.5, 0.5, 0.4841], ["Ga", 0.6667, 0.8333, 0.4841], ["Ga", 0.5, 0.0, 0.4841], ["Ga", 0.6667, 0.3333, 0.4841], ["Ga", 0.8333, 0.6667, 0.4841], ["Ga", 0.8333, 0.1667, 0.4841], ["N", 0.1667, 0.6667, 0.4705], ["N", 0.3333, 1.0, 0.4705], ["N", 0.1667, 0.1667, 0.4705], ["N", 0.3333, 0.5, 0.4705], ["N", 0.5, 0.8333, 0.4705], ["N", 0.5, 0.3333, 0.4705], ["N", 0.6667, 0.6667, 0.4705], ["N", 0.8333, 1.0, 0.4705], ["N", 0.6667, 0.1667, 0.4705], ["N", 0.8333, 0.5, 0.4705], ["N", 0.0, 0.8333, 0.4705], ["N", 1.0, 0.3333, 0.4705], ["Ga", 0.1667, 0.6667, 0.4291], ["Ga", 0.3333, 1.0, 0.4291], ["Ga", 0.1667, 0.1667, 0.4291], ["Ga", 0.3333, 0.5, 0.4291], ["Ga", 0.5, 0.8333, 0.4291], ["Ga", 0.5, 0.3333, 0.4291], ["Ga", 0.6667, 0.6667, 0.4291], ["Ga", 0.8333, 1.0, 0.4291], ["Ga", 0.6667, 0.1667, 0.4291], ["Ga", 0.8333, 0.5, 0.4291], ["Ga", 0.0, 0.8333, 0.4291], ["Ga", 1.0, 0.3333, 0.4291], ["N", 0.0, 0.5, 0.4155], ["N", 0.1667, 0.8333, 0.4155], ["N", 0.0, 0.0, 0.4155], ["N", 0.1667, 0.3333, 0.4155], ["N", 0.3333, 0.6667, 0.4155], ["N", 0.3333, 0.1667, 0.4155], ["N", 0.5, 0.5, 0.4155], ["N", 0.6667, 0.8333, 0.4155], ["N", 0.5, 0.0, 0.4155], ["N", 0.6667, 0.3333, 0.4155], ["N", 0.8333, 0.6667, 0.4155], ["N", 0.8333, 0.1667, 0.4155], ["Ga", 0.0, 0.5, 0.3741], ["Ga", 0.1667, 0.8333, 0.3741], ["Ga", 0.0, 0.0, 0.3741], ["Ga", 0.1667, 0.3333, 0.3741], ["Ga", 0.3333, 0.6667, 0.3741], ["Ga", 0.3333, 0.1667, 0.3741], ["Ga", 0.5, 0.5, 0.3741], ["Ga", 0.6667, 0.8333, 0.3741], ["Ga", 0.5, 0.0, 0.3741], ["Ga", 0.6667, 0.3333, 0.3741], ["Ga", 0.8333, 0.6667, 0.3741], ["Ga", 0.8333, 0.1667, 0.3741], ["N", 0.1667, 0.6667, 0.3605], ["N", 0.3333, 1.0, 0.3605], ["N", 0.1667, 0.1667, 0.3605], ["N", 0.3333, 0.5, 0.3605], ["N", 0.5, 0.8333, 0.3605], ["N", 0.5, 0.3333, 0.3605], ["N", 0.6667, 0.6667, 0.3605], ["N", 0.8333, 1.0, 0.3605], ["N", 0.6667, 0.1667, 0.3605], ["N", 0.8333, 0.5, 0.3605], ["N", 0.0, 0.8333, 0.3605], ["N", 1.0, 0.3333, 0.3605], ["H", 0.3333, 1.0, 0.3389], ["H", 0.1667, 0.1667, 0.3389], ["H", 0.3333, 0.5, 0.3389], ["H", 0.5, 0.8333, 0.3389], ["H", 0.6667, 0.6667, 0.3389], ["H", 0.6667, 0.1667, 0.3389], ["H", 0.8333, 0.5, 0.3389], ["H", 0.0, 0.8333, 0.3389], ["H", 1.0, 0.3333, 0.3389], ["Ga", 0.0077, 0.4987, 0.9982], ["Ga", 0.1732, 0.8338, 0.0058], ["Ga", 0.0001, 0.0012, 0.0048], ["Ga", 0.1698, 0.3312, 0.9952], ["Ga", 0.3401, 0.6676, 0.9988], ["Ga", 0.3499, 0.1711, 0.9972], ["Ga", 0.5072, 0.5056, 0.9986], ["Ga", 0.6748, 0.8331, 0.0008], ["Ga", 0.5182, 0.0017, 0.0004], ["Ga", 0.677, 0.3409, 0.0001], ["Ga", 0.833, 0.6619, 0.9992], ["Ga", 0.8472, 0.1747, 0.0009], ["N", 0.1748, 0.6692, 0.0134], ["N", 0.3444, 0.002, 0.0115], ["N", 0.1765, 0.1649, 0.0107], ["N", 0.3354, 0.4986, 0.0123], ["N", 0.5047, 0.8322, 0.0139], ["N", 0.5061, 0.3362, 0.0132], ["N", 0.6716, 0.666, 0.0149], ["N", 0.8392, 0.0049, 0.0158], ["N", 0.6767, 0.1732, 0.0135], ["N", 0.8428, 0.5037, 0.0143], ["N", 0.0043, 0.8341, 0.0126], ["N", 0.0129, 0.3355, 0.0143], ["Ga", 0.1674, 0.6642, 0.0551], ["Ga", 0.3367, 0.0025, 0.0549], ["Ga", 0.1696, 0.1694, 0.0541], ["Ga", 0.3333, 0.4992, 0.0537], ["Ga", 0.4999, 0.8322, 0.0549], ["Ga", 0.5015, 0.3351, 0.0543], ["Ga", 0.6664, 0.6658, 0.0551], ["Ga", 0.8325, 0.0007, 0.0562], ["Ga", 0.6688, 0.1687, 0.0548], ["Ga", 0.8346, 0.5003, 0.0547], ["Ga", 0.9983, 0.8318, 0.0557], ["Ga", 0.0023, 0.3338, 0.0546], ["N", 0.0, 0.5, 0.0685], ["N", 0.1667, 0.8333, 0.0685], ["N", 0.0, 0.0, 0.0685], ["N", 0.1667, 0.3333, 0.0685], ["N", 0.3333, 0.6667, 0.0685], ["N", 0.3333, 0.1667, 0.0685], ["N", 0.5, 0.5, 0.0685], ["N", 0.6667, 0.8333, 0.0685], ["N", 0.5, 0.0, 0.0685], ["N", 0.6667, 0.3333, 0.0685], ["N", 0.8333, 0.6667, 0.0685], ["N", 0.8333, 0.1667, 0.0685], ["Ga", 0.0, 0.5, 0.11], ["Ga", 0.1667, 0.8333, 0.11], ["Ga", 0.0, 0.0, 0.11], ["Ga", 0.1667, 0.3333, 0.11], ["Ga", 0.3333, 0.6667, 0.11], ["Ga", 0.3333, 0.1667, 0.11], ["Ga", 0.5, 0.5, 0.11], ["Ga", 0.6667, 0.8333, 0.11], ["Ga", 0.5, 0.0, 0.11], ["Ga", 0.6667, 0.3333, 0.11], ["Ga", 0.8333, 0.6667, 0.11], ["Ga", 0.8333, 0.1667, 0.11], ["N", 0.1667, 0.6667, 0.1235], ["N", 0.3333, 1.0, 0.1235], ["N", 0.1667, 0.1667, 0.1235], ["N", 0.3333, 0.5, 0.1235], ["N", 0.5, 0.8333, 0.1235], ["N", 0.5, 0.3333, 0.1235], ["N", 0.6667, 0.6667, 0.1235], ["N", 0.8333, 1.0, 0.1235], ["N", 0.6667, 0.1667, 0.1235], ["N", 0.8333, 0.5, 0.1235], ["N", 0.0, 0.8333, 0.1235], ["N", 1.0, 0.3333, 0.1235], ["Ga", 0.1667, 0.6667, 0.165], ["Ga", 0.3333, 1.0, 0.165], ["Ga", 0.1667, 0.1667, 0.165], ["Ga", 0.3333, 0.5, 0.165], ["Ga", 0.5, 0.8333, 0.165], ["Ga", 0.5, 0.3333, 0.165], ["Ga", 0.6667, 0.6667, 0.165], ["Ga", 0.8333, 1.0, 0.165], ["Ga", 0.6667, 0.1667, 0.165], ["Ga", 0.8333, 0.5, 0.165], ["Ga", 0.0, 0.8333, 0.165], ["Ga", 1.0, 0.3333, 0.165], ["N", 0.0, 0.5, 0.1785], ["N", 0.1667, 0.8333, 0.1785], ["N", 0.0, 0.0, 0.1785], ["N", 0.1667, 0.3333, 0.1785], ["N", 0.3333, 0.6667, 0.1785], ["N", 0.3333, 0.1667, 0.1785], ["N", 0.5, 0.5, 0.1785], ["N", 0.6667, 0.8333, 0.1785], ["N", 0.5, 0.0, 0.1785], ["N", 0.6667, 0.3333, 0.1785], ["N", 0.8333, 0.6667, 0.1785], ["N", 0.8333, 0.1667, 0.1785], ["Ga", 0.0, 0.5, 0.22], ["Ga", 0.1667, 0.8333, 0.22], ["Ga", 0.0, 0.0, 0.22], ["Ga", 0.1667, 0.3333, 0.22], ["Ga", 0.3333, 0.6667, 0.22], ["Ga", 0.3333, 0.1667, 0.22], ["Ga", 0.5, 0.5, 0.22], ["Ga", 0.6667, 0.8333, 0.22], ["Ga", 0.5, 0.0, 0.22], ["Ga", 0.6667, 0.3333, 0.22], ["Ga", 0.8333, 0.6667, 0.22], ["Ga", 0.8333, 0.1667, 0.22], ["N", 0.1667, 0.6667, 0.2335], ["N", 0.3333, 1.0, 0.2335], ["N", 0.1667, 0.1667, 0.2335], ["N", 0.3333, 0.5, 0.2335], ["N", 0.5, 0.8333, 0.2335], ["N", 0.5, 0.3333, 0.2335], ["N", 0.6667, 0.6667, 0.2335], ["N", 0.8333, 1.0, 0.2335], ["N", 0.6667, 0.1667, 0.2335], ["N", 0.8333, 0.5, 0.2335], ["N", 0.0, 0.8333, 0.2335], ["N", 1.0, 0.3333, 0.2335], ["H", 0.3333, 1.0, 0.2551], ["H", 0.1667, 0.1667, 0.2551], ["H", 0.3333, 0.5, 0.2551], ["H", 0.5, 0.8333, 0.2551], ["H", 0.6667, 0.6667, 0.2551], ["H", 0.6667, 0.1667, 0.2551], ["H", 0.8333, 0.5, 0.2551], ["H", 0.0, 0.8333, 0.2551], ["H", 1.0, 0.3333, 0.2551], ["O", 0.8068, 0.5256, 0.7152], ["O", 0.8364, 0.318, 0.924], ["N", 0.3318, 0.1936, 0.636], ["Al", 0.7491, 0.9514, 0.8354], ["Al", 0.7787, 0.0042, 0.7158], ["O", 0.4718, 0.0764, 0.8433], ["Al", 0.1607, 0.5235, 0.8298], ["N", 0.2641, 0.5096, 0.6804], ["O", 0.8297, 0.3453, 0.6792], ["Al", 0.0595, 0.6811, 0.7914], ["O", 0.9884, 0.751, 0.7337], ["O", 0.2797, 0.6658, 0.6313], ["O", 0.0197, 0.3287, 0.8336], ["N", 0.7348, 0.3584, 0.825], ["O", 0.8093, 0.5839, 0.8612], ["O", 0.5457, 0.307, 0.6854], ["O", 0.0808, 0.7786, 0.8772], ["Al", 0.5936, 0.9105, 0.6571], ["Al", 0.6564, 0.4654, 0.8396], ["Al", 0.5883, 0.7432, 0.8895], ["Al", 0.4602, 0.2151, 0.7806], ["Al", 0.1951, 0.4889, 0.7188], ["O", 0.5099, 0.0887, 0.7779], ["O", 0.2158, 0.0702, 0.8565], ["O", 0.1992, 0.3436, 0.7364], ["O", 0.893, 0.5527, 0.7738], ["Al", 0.748, 0.8516, 0.7597], ["O", 0.3402, 0.4833, 0.9087], ["Al", 0.7639, 0.6057, 0.8966], ["Al", 0.6585, 0.1711, 0.8387], ["Al", 0.1968, 0.4883, 0.8888], ["Al", 0.1627, 0.2325, 0.9196], ["O", 0.3414, 0.1794, 0.8079], ["Al", 0.6315, 0.6546, 0.6519], ["N", 0.7194, 0.6766, 0.7658], ["Al", 0.9531, 0.214, 0.8675], ["Al", 0.7996, 0.7452, 0.8031], ["Y", 0.2067, 0.9937, 0.8979], ["Y", 0.3777, 0.1382, 0.7146], ["Al", 0.1954, 0.0745, 0.6625], ["Al", 0.4467, 0.4108, 0.8896], ["O", 0.6056, 0.4523, 0.9103], ["Y", 0.0686, 0.0339, 0.82], ["Al", 0.5732, 0.5245, 0.783], ["Al", 0.7779, 0.3771, 0.7864], ["Al", 0.0012, 0.8982, 0.7156], ["O", 0.8456, 0.8965, 0.7278], ["Al", 0.9664, 0.838, 0.6452], ["O", 0.5038, 0.973, 0.6355], ["O", 0.498, 0.7948, 0.9113], ["O", 0.7686, 0.0407, 0.9118], ["O", 0.3123, 0.9057, 0.9317], ["Al", 0.535, 0.3662, 0.9439], ["O", 0.8676, 0.1604, 0.9626], ["O", 0.5555, 0.1419, 0.9103], ["Al", 0.8236, 0.6194, 0.7468], ["Al", 0.7257, 0.1828, 0.9018], ["O", 0.9952, 0.4777, 0.6334], ["O", 0.1366, 0.0567, 0.7292], ["O", 0.8183, 0.6531, 0.9611], ["Al", 0.5131, 0.3176, 0.6487], ["Al", 0.0043, 0.606, 0.716], ["O", 0.9375, 0.17, 0.7163], ["O", 0.5287, 0.5781, 0.8722], ["O", 0.6691, 0.3328, 0.6313], ["O", 0.7406, 0.9996, 0.6797], ["N", 0.692, 0.2301, 0.73], ["O", 0.0309, 0.4935, 0.8744], ["N", 0.173, 0.3325, 0.9547], ["Al", 0.7643, 0.0678, 0.7853], ["Al", 0.3304, 0.6193, 0.7754], ["O", 0.8035, 0.6895, 0.6353], ["O", 0.048, 0.0386, 0.9152], ["O", 0.4005, 0.4824, 0.7771], ["O", 0.9908, 0.9986, 0.6285], ["O", 0.5644, 0.0147, 0.9615], ["Al", 0.7094, 0.35, 0.7018], ["O", 0.2911, 0.5483, 0.854], ["O", 0.1773, 0.4844, 0.7936], ["O", 0.3432, 0.658, 0.9593], ["Al", 0.9866, 0.7019, 0.8447], ["N", 0.0665, 0.2993, 0.8995], ["O", 0.461, 0.8189, 0.6817], ["N", 0.7534, 0.764, 0.9069], ["N", 0.6294, 0.5943, 0.8193], ["O", 0.3239, 0.2428, 0.9075], ["Y", 0.2876, 0.8332, 0.6631], ["O", 0.6359, 0.8059, 0.6341], ["Al", 0.5745, 0.0602, 0.7448], ["N", 0.7928, 0.2303, 0.8665], ["O", 0.5874, 0.6636, 0.6867], ["Al", 0.4974, 0.6405, 0.8374], ["Al", 0.4648, 0.0664, 0.9403], ["Al", 0.7192, 0.0039, 0.9481], ["Al", 0.3426, 0.501, 0.9459], ["Al", 0.114, 0.1919, 0.716], ["N", 0.0028, 0.4821, 0.9603], ["O", 0.6135, 0.3837, 0.7784], ["N", 0.0257, 0.464, 0.7272], ["N", 0.8693, 0.2624, 0.777], ["O", 0.1182, 0.2136, 0.7893], ["N", 0.6665, 0.0382, 0.8175], ["N", 0.8193, 0.9268, 0.7978], ["O", 0.2052, 0.6361, 0.9094], ["Al", 0.8847, 0.2916, 0.7356], ["Al", 0.1643, 0.5082, 0.6479], ["O", 0.8348, 0.1875, 0.6314], ["N", 0.4927, 0.4783, 0.6391], ["N", 0.2409, 0.7562, 0.7755], ["Y", 0.9536, 0.1209, 0.6606], ["N", 0.9083, 0.0285, 0.8592], ["Al", 0.9896, 0.3254, 0.9411], ["Al", 0.0358, 0.3132, 0.7947], ["Y", 0.4293, 0.9091, 0.8086], ["N", 0.9836, 0.7959, 0.8127], ["N", 0.711, 0.8522, 0.9631], ["O", 0.1754, 0.7303, 0.704], ["N", 0.5111, 0.5137, 0.9581], ["O", 0.8958, 0.5864, 0.9144], ["Al", 0.3488, 0.7627, 0.9286], ["Al", 0.8243, 0.3342, 0.6441], ["Al", 0.2991, 0.3748, 0.6581], ["O", 0.4093, 0.9629, 0.7288], ["O", 0.1631, 0.357, 0.6325], ["Al", 0.0519, 0.6277, 0.8968], ["O", 0.3692, 0.2407, 0.7537], ["O", 0.4353, 0.7067, 0.8075], ["O", 0.1127, 0.8228, 0.6328], ["N", 0.1856, 0.2197, 0.6802], ["Al", 0.3848, 0.1721, 0.8429], ["O", 0.4922, 0.341, 0.8574], ["Al", 0.849, 0.4656, 0.9432], ["Al", 0.4346, 0.6622, 0.6971], ["Al", 0.8758, 0.9639, 0.8982], ["O", 0.6815, 0.371, 0.9611], ["Al", 0.2702, 0.3119, 0.7672], ["N", 0.6789, 0.9719, 0.7507], ["Al", 0.7003, 0.7022, 0.9464], ["Al", 0.2892, 0.7823, 0.7363], ["N", 0.009, 0.9289, 0.6778], ["N", 0.3531, 0.6502, 0.7346], ["Al", 0.8993, 0.4091, 0.847], ["N", 0.0387, 0.5882, 0.826], ["O", 0.6095, 0.8124, 0.8541], ["O", 0.2966, 0.0148, 0.6789], ["O", 0.4151, 0.1829, 0.9587]]}, "definitions": "The barrier for holes is the channel's valence edge less the insulator's, and that for electrons is the insulator's conduction edge less the channel's. By our own rule, the glass's valence edge passes over one filled level for every 20 anions, which in oxides usually puts it 0.2 to 0.7 eV under the highest, and with nitrogen can put it further. Its conduction edge passes over up to as many empty levels that are spread over fewer than ten atoms.", "run_times": ["r²SCAN and HSE06 on the channel's crystal (4 atoms): 11 s on 16 vCPUs (Intel Xeon).", "melt, quench and vibrations of the glass with PET-MAD, 6 runs (129 atoms): 2,874 to 3,002 s each on 4 vCPUs (AMD EPYC).", "r²SCAN relaxation of the glass in the DFT code, 6 runs (129 atoms): 122 to 283 s each on 16 vCPUs (AMD EPYC).", "levels of the glass in the DFT code, once with HSE06 and twice with dielectric-dependent PBE0, 6 runs (129 atoms): 175 to 355 s each on 16 vCPUs (AMD EPYC).", "melt and quench of the insulator on the channel with PET-MAD, 10 runs (314 atoms): 881 to 1,999 s each on 16 vCPUs (AMD EPYC, Intel Xeon).", "r²SCAN relaxation of the stack in the DFT code, 10 runs (404 atoms): 421 to 1,087 s each on 16 vCPUs (Intel Xeon)."]}